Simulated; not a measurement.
{"material": "Hf₂Ga on ZnO(0001)", "family": "contacts to zinc oxide and gallium oxide", "design": {"semiconductor": "ZnO", "face": "(0001)", "contact": "Hf2Ga"}, "name": "Hf₂Ga on ZnO(0001)", "semiconductor": "ZnO", "semiconductor_face": "(0001)", "contact": "Hf2Ga", "contact_structure": "relaxed from COD 1524524", "contact_space_group": "I4/mcm", "spin": "none, so any magnetic order is left out", "terminating_element": null, "segregated_element": null, "method": "Periodic cells of alternating semiconductor and contact, each with two interfaces and its own orientation of the contact, which takes the strain. The learned potential PET-MAD chose each cell's endings and arrangement. Our DFT code then relaxed all but the semiconductor's middle in r²SCAN (PAW, 480 eV). A barrier joins r²SCAN's Fermi level to the bulk's HSE06 band edges through the electrostatic potential in that middle, with spin–orbit coupling in the valence edge. It is the named face's, and the interface energy is the mean of that face's and the opposite one's. The interface energy is against the bulk semiconductor and the strained contact, whose strain energy is the learned potential's, at the chemical potentials given, which are in the middle of any range that is left free, and against the pure element for any added atoms. That with no reservoir has each cell at the potentials that favour it least, of those that the two crystals allow. A relaxation has settled once its forces are under 0.12 eV/Å and the next step promises under 0.03 eV, or once they are under 0.35 eV/Å and two steps have gained under 0.03 eV.", "check_against_measurements": {"summary": "This method failed its comparison with measurements on such contacts. Against published electron barriers of 28 contacts on ZnO and β-Ga₂O₃, it was 0.57 eV off (root mean square), and 0.28 eV too low on average. The difference between two contacts was 0.75 eV off, which is worse than the 0.25 eV of predicting none, as it makes barriers vary with the metal far more than measured ones do. Compounds and interface energies are unchecked. That comparison came before the search was made to favour stoichiometric faces, and a rerun of most of its cases was still worse than predicting none. The calculated gaps of ZnO and β-Ga₂O₃ are only 2.50 and 4.19 eV, against a measured 3.35 (as quoted in Allen's thesis, University of Canterbury, 2008) and 4.88 (as quoted by Mock et al., Physical Review B 96, 245205, 2017), so hole barriers are probably too low. So these values are this method's, and aren't known to be a real contact's.", "properties": {}}, "notes": ["on this polar face the barrier is rough, as the potential's slope in the semiconductor's middle is followed in a straight line to the face", "every interface is clean and at 0 K; the search lets the outer 3 to 4 Å of each crystal mix, which for a reactive metal can take up most or all of the contact, as that may be only 11 Å thick", "the search is short and can miss the lowest arrangement, and the barriers have no image lowering or band bending", "the k-mesh is shifted to leave out the zone's centre, so states at a band's very edge aren't sampled; a negative barrier means that the Fermi level lies in the band, and its size is rough", "VASP supplied the band edges' small steps from the k-mesh to the true extrema, and the spin–orbit shift", "in choosing the cells, any more or less O than a stoichiometric face has was priced at whichever end of the semiconductor's range of chemical potentials favours it least", "the search could add or remove outer atoms, so the element that meets the contact needn't be the one that usually ends this face"], "caution": "Some of these results are doubtful; see the notes after them.", "electron_barrier_eV": -0.21, "hole_barrier_eV": 2.71, "hse06_band_gap_eV": 2.5, "interface_energy_J_per_m2": -5.59, "interface_energy_with_no_reservoir_J_per_m2": -3.06, "values_are": "means over the cells", "cells_without_a_result": 0, "barrier_standard_error_eV": 0.19, "barrier_standard_error_is": "from the 0.27 eV by which such a contact's cells usually scatter", "chemical_potentials_against_the_elements_eV": {"Zn": -1.64, "O": -1.64, "Hf": -0.35, "Ga": -0.7}, "cells": [{"contact_face": "(110)", "contact_strains_percent": [6.5, 2.9], "area_angstrom2": 27.3, "formula": "Ga6Hf17O28Zn24", "electron_barrier_eV": -0.19, "hole_barrier_eV": 2.69, "interface_energy_J_per_m2": -5.5, "rough_electron_barrier_at_the_opposite_face_eV": -0.6, "depth_of_the_deepest_atom_whose_bonding_differs_from_the_bulks_angstrom": 5.2, "k_mesh": [6, 6, 1], "largest_force_eV_per_angstrom": 0.086, "relaxation_settled": true, "thickest_mixed_layer_angstrom": 3.1, "contact_atoms": 23, "contact_atoms_over_3.6_angstrom_from_the_semiconductors": 9, "structure_from_the_learned_potential": {"lattice_angstrom": [[0.0, 5.61, 0.0], [-4.858, -2.805, 0.0], [-1.695, -0.372, 39.172]], "species": ["Hf", "Hf", "Hf", "O", "O", "O", "Hf", "Zn", "Hf", "Zn", "Zn", "O", "O", "O", "Zn", "Zn", "Zn", "O", "O", "O", "Zn", "Zn", "Zn", "O", "O", "O", "Zn", "Zn", "Zn", "O", "O", "O", "Zn", "Zn", "Zn", "O", "O", "O", "Zn", "Zn", "Zn", "O", "O", "O", "Zn", "Zn", "Zn", "Zn", "Zn", "Zn", "O", "O", "Hf", "O", "O", "O", "Hf", "Hf", "O", "O", "Hf", "Ga", "Ga", "Hf", "Hf", "Hf", "Hf", "Ga", "Ga", "Hf", "Hf", "Hf", "Hf", "Ga", "Ga"], "cartesian_positions_angstrom": [[-0.555, 0.865, -15.509], [-3.743, 0.697, -13.846], [-2.298, 3.764, -13.862], [-4.543, -1.363, -13.671], [-0.521, 4.374, -13.017], [-2.585, 2.108, -12.577], [-1.055, 0.598, -12.278], [-3.306, -0.664, -11.243], [-3.25, 2.137, -10.452], [-1.25, 4.45, -10.011], [-0.417, 1.775, -9.938], [-3.234, 1.898, -8.419], [-1.586, 4.657, -8.036], [-0.02, 1.854, -8.012], [-3.224, 0.005, -7.59], [-4.834, 2.787, -7.456], [-1.645, 2.8, -7.453], [-3.237, 0.018, -5.609], [0.018, -0.009, -5.52], [-1.636, 2.796, -5.519], [0.018, 1.879, -4.9], [-1.635, 4.684, -4.898], [-3.239, 1.845, -4.869], [0.0, 1.87, -2.929], [-1.619, 4.675, -2.929], [-3.239, 1.87, -2.929], [-3.239, 0.0, -2.296], [0.0, 0.0, -2.296], [-1.619, 2.805, -2.296], [-3.239, 0.0, -0.316], [0.0, 0.0, -0.316], [-1.619, 2.805, -0.316], [0.0, 1.87, 0.316], [-1.619, 4.675, 0.316], [-3.239, 1.87, 0.316], [0.0, 1.87, 2.296], [-1.619, 4.675, 2.296], [-3.239, 1.87, 2.296], [-3.239, 0.0, 2.929], [0.0, 0.0, 2.929], [-1.619, 2.805, 2.929], [-3.265, 0.008, 4.926], [-0.018, 0.012, 4.933], [-1.597, 2.793, 4.917], [-0.004, 1.869, 5.635], [-1.649, 4.662, 5.576], [-3.231, 1.892, 5.578], [-0.027, 4.7, 7.62], [-2.456, 0.473, 7.658], [-2.656, 3.4, 7.682], [-4.706, -1.037, 7.779], [-2.175, 3.135, 9.602], [-0.388, 2.081, 9.642], [-1.837, 0.596, 10.003], [-4.713, 1.291, 10.094], [-3.864, -1.537, 11.037], [-3.175, 1.983, 11.198], [-1.675, 4.569, 11.243], [-1.192, 2.502, 11.702], [-2.8, 0.347, 12.455], [-4.547, -0.848, 13.009], [-4.826, 2.029, 13.72], [-2.319, 3.308, 14.044], [-2.317, 0.547, 14.616], [-0.467, 3.236, 16.024], [-4.08, 3.399, 16.146], [-2.312, 0.466, 17.587], [-2.269, 3.276, 18.329], [-4.734, 1.876, 18.392], [-4.719, -0.916, 19.156], [-3.03, 1.753, 20.632], [-1.563, 4.775, 20.651], [-4.685, -0.926, 22.102], [-4.707, 1.86, 22.993], [-2.286, 3.261, 22.933]]}, "structure_relaxed_in_r2scan": {"lattice_angstrom": [[0.0, 5.61, 0.0], [-4.858, -2.805, 0.0], [-1.788, -0.389, 39.087]], "species": ["Hf", "Hf", "Hf", "O", "O", "O", "Hf", "Zn", "Hf", "Zn", "Zn", "O", "O", "O", "Zn", "Zn", "Zn", "O", "O", "O", "Zn", "Zn", "Zn", "O", "O", "O", "Zn", "Zn", "Zn", "O", "O", "O", "Zn", "Zn", "Zn", "O", "O", "O", "Zn", "Zn", "Zn", "O", "O", "O", "Zn", "Zn", "Zn", "Zn", "Zn", "Zn", "O", "O", "Hf", "O", "O", "O", "Hf", "Hf", "O", "O", "Hf", "Ga", "Ga", "Hf", "Hf", "Hf", "Hf", "Ga", "Ga", "Hf", "Hf", "Hf", "Hf", "Ga", "Ga"], "cartesian_positions_angstrom": [[-0.403, 0.922, -15.5], [-3.732, 0.708, -13.874], [-2.251, 3.748, -13.839], [-4.474, -1.349, -13.589], [-0.464, 4.344, -12.945], [-2.549, 2.079, -12.628], [-1.036, 0.587, -12.267], [-3.319, -0.725, -11.267], [-3.256, 2.068, -10.472], [-1.265, 4.468, -10.016], [-0.465, 1.82, -9.959], [-3.264, 1.898, -8.432], [-1.623, 4.661, -8.046], [-0.042, 1.861, -8.038], [-3.255, 0.009, -7.583], [-4.865, 2.793, -7.48], [-1.672, 2.8, -7.466], [-3.251, 0.02, -5.6], [0.006, -0.008, -5.534], [-1.648, 2.796, -5.525], [0.003, 1.878, -4.906], [-1.643, 4.686, -4.906], [-3.252, 1.852, -4.874], [0.0, 1.87, -2.929], [-1.619, 4.675, -2.929], [-3.239, 1.87, -2.929], [-3.239, 0.0, -2.296], [0.0, 0.0, -2.296], [-1.619, 2.805, -2.296], [-3.239, 0.0, -0.316], [0.0, 0.0, -0.316], [-1.619, 2.805, -0.316], [0.0, 1.87, 0.316], [-1.619, 4.675, 0.316], [-3.239, 1.87, 0.316], [0.0, 1.87, 2.296], [-1.619, 4.675, 2.296], [-3.239, 1.87, 2.296], [-3.239, 0.0, 2.929], [0.0, 0.0, 2.929], [-1.619, 2.805, 2.929], [-3.24, -0.002, 4.923], [0.009, -0.011, 4.935], [-1.545, 2.772, 4.9], [0.031, 1.848, 5.661], [-1.624, 4.642, 5.596], [-3.189, 1.881, 5.594], [-0.048, 4.64, 7.681], [-2.429, 0.534, 7.716], [-2.702, 3.442, 7.655], [-4.585, -1.135, 7.786], [-2.192, 3.16, 9.538], [-0.4, 2.091, 9.609], [-1.852, 0.591, 9.894], [-4.703, 1.304, 10.027], [-3.905, -1.526, 10.978], [-3.214, 2.023, 11.198], [-1.698, 4.59, 11.205], [-1.205, 2.516, 11.612], [-2.854, 0.356, 12.374], [-4.585, -0.793, 12.964], [-4.878, 2.044, 13.681], [-2.377, 3.336, 13.93], [-2.333, 0.591, 14.602], [-0.583, 3.23, 15.963], [-4.082, 3.428, 16.104], [-2.309, 0.505, 17.564], [-2.281, 3.305, 18.308], [-4.754, 1.876, 18.333], [-4.726, -0.907, 19.134], [-3.044, 1.758, 20.587], [-1.568, 4.8, 20.616], [-4.687, -0.921, 22.065], [-4.711, 1.859, 22.94], [-2.305, 3.276, 22.898]]}}, {"contact_face": "(100)", "contact_strains_percent": [6.5, -3.0], "area_angstrom2": 36.3, "formula": "Ga5Hf16O38Zn32", "electron_barrier_eV": -0.22, "hole_barrier_eV": 2.72, "interface_energy_J_per_m2": -5.68, "rough_electron_barrier_at_the_opposite_face_eV": -0.27, "depth_of_the_deepest_atom_whose_bonding_differs_from_the_bulks_angstrom": 5.3, "k_mesh": [6, 4, 1], "largest_force_eV_per_angstrom": 0.076, "relaxation_settled": true, "thickest_mixed_layer_angstrom": 4.4, "contact_atoms": 21, "contact_atoms_over_3.6_angstrom_from_the_semiconductors": 2, "structure_from_the_learned_potential": {"lattice_angstrom": [[0.0, 5.61, 0.0], [-6.478, 0.0, 0.0], [0.03, -0.349, 34.182]], "species": ["O", "Ga", "Zn", "O", "O", "Hf", "Hf", "Zn", "O", "O", "Hf", "Zn", "Zn", "O", "O", "O", "O", "Zn", "Zn", "Zn", "Zn", "O", "O", "O", "O", "Zn", "Zn", "Zn", "Zn", "O", "O", "O", "O", "Zn", "Zn", "Zn", "Zn", "O", "O", "O", "O", "Zn", "Zn", "Zn", "Zn", "O", "O", "O", "O", "Zn", "Zn", "Zn", "Zn", "O", "O", "O", "O", "Zn", "Zn", "Zn", "Zn", "Zn", "Zn", "Zn", "Zn", "O", "O", "O", "Hf", "O", "Hf", "Hf", "O", "O", "O", "O", "Hf", "Hf", "O", "Ga", "Ga", "Hf", "Hf", "Hf", "Hf", "Ga", "Ga", "Hf", "Hf", "Hf", "Hf"], "cartesian_positions_angstrom": [[-4.006, 4.7, -14.368], [-6.155, 1.362, -13.53], [-6.208, 3.989, -13.393], [-2.934, 1.063, -13.218], [-2.314, 3.698, -13.076], [-3.826, 4.981, -12.252], [-2.0, 2.19, -11.688], [-6.149, 0.338, -11.29], [-3.76, 3.312, -10.937], [-0.968, 3.274, -10.412], [-5.523, 3.399, -9.896], [-1.664, -0.378, -10.101], [-3.962, 0.846, -9.944], [-4.914, 4.508, -8.254], [-1.619, 4.736, -8.153], [-3.317, 1.775, -8.196], [0.155, 2.054, -8.234], [-1.63, 2.79, -7.683], [-6.473, 0.129, -7.617], [-3.257, 5.519, -7.456], [-4.747, 2.713, -7.236], [-3.249, -0.013, -5.528], [-4.85, 2.814, -5.369], [0.0, 0.027, -5.636], [-1.626, 2.804, -5.658], [-4.897, 4.728, -4.867], [-0.054, 1.866, -4.887], [-1.597, 4.652, -4.92], [-3.176, 1.86, -4.87], [-4.858, 4.675, -2.929], [0.0, 1.87, -2.929], [-1.619, 4.675, -2.929], [-3.239, 1.87, -2.929], [-3.239, 0.0, -2.296], [-4.858, 2.805, -2.296], [0.0, 0.0, -2.296], [-1.619, 2.805, -2.296], [-3.239, 0.0, -0.316], [-4.858, 2.805, -0.316], [0.0, 0.0, -0.316], [-1.619, 2.805, -0.316], [-4.858, 4.675, 0.316], [0.0, 1.87, 0.316], [-1.619, 4.675, 0.316], [-3.239, 1.87, 0.316], [-4.858, 4.675, 2.296], [0.0, 1.87, 2.296], [-1.619, 4.675, 2.296], [-3.239, 1.87, 2.296], [-3.239, 0.0, 2.929], [-4.858, 2.805, 2.929], [0.0, 0.0, 2.929], [-1.619, 2.805, 2.929], [-3.235, -0.006, 4.922], [-4.836, 2.796, 4.911], [-0.051, 0.016, 4.958], [-1.598, 2.833, 4.915], [-4.893, 4.68, 5.53], [-0.034, 1.878, 5.654], [-1.652, 4.682, 5.574], [-3.186, 1.869, 5.547], [-4.784, 1.78, 7.5], [-4.395, -0.608, 7.926], [-6.418, 3.42, 7.792], [-2.478, 2.355, 7.958], [-1.722, 4.421, 7.808], [-1.624, 1.594, 9.593], [-3.76, -0.438, 9.784], [-1.691, -0.438, 9.693], [0.012, 3.903, 9.842], [-5.018, 4.666, 11.262], [-0.61, 2.398, 11.252], [-2.052, 3.937, 11.356], [-0.24, 0.303, 11.297], [-4.918, 2.592, 11.298], [-1.937, 1.741, 12.796], [-1.591, -0.376, 12.924], [-3.972, 1.993, 12.984], [-3.712, -0.101, 12.706], [-6.08, 3.674, 13.922], [-6.015, 0.842, 14.308], [-3.806, 4.95, 15.018], [-1.789, 2.269, 15.043], [-4.982, 2.382, 16.187], [-0.714, 4.98, 16.16], [-2.783, 3.598, 17.256], [-2.857, 0.846, 17.306], [-0.555, 2.272, 18.261], [-5.159, 4.991, 18.286], [-1.855, 5.04, 19.5], [-3.647, 2.273, 19.619]]}, "structure_relaxed_in_r2scan": {"lattice_angstrom": [[0.0, 5.61, 0.0], [-6.478, 0.0, 0.0], [0.121, -0.493, 34.087]], "species": ["O", "Ga", "Zn", "O", "O", "Hf", "Hf", "Zn", "O", "O", "Hf", "Zn", "Zn", "O", "O", "O", "O", "Zn", "Zn", "Zn", "Zn", "O", "O", "O", "O", "Zn", "Zn", "Zn", "Zn", "O", "O", "O", "O", "Zn", "Zn", "Zn", "Zn", "O", "O", "O", "O", "Zn", "Zn", "Zn", "Zn", "O", "O", "O", "O", "Zn", "Zn", "Zn", "Zn", "O", "O", "O", "O", "Zn", "Zn", "Zn", "Zn", "Zn", "Zn", "Zn", "Zn", "O", "O", "O", "Hf", "O", "Hf", "Hf", "O", "O", "O", "O", "Hf", "Hf", "O", "Ga", "Ga", "Hf", "Hf", "Hf", "Hf", "Ga", "Ga", "Hf", "Hf", "Hf", "Hf"], "cartesian_positions_angstrom": [[-3.995, 4.59, -14.221], [-6.082, 1.325, -13.454], [-6.176, 3.926, -13.328], [-2.915, 1.016, -13.154], [-2.214, 3.677, -13.007], [-3.757, 4.898, -12.127], [-1.753, 2.086, -11.749], [-6.031, 0.307, -11.179], [-3.741, 3.281, -10.824], [-1.016, 3.195, -10.295], [-5.54, 3.421, -9.857], [-1.585, -0.379, -10.081], [-3.82, 1.049, -10.015], [-4.931, 4.501, -8.175], [-1.632, 4.753, -8.108], [-3.303, 1.782, -8.173], [0.176, 2.035, -8.166], [-1.615, 2.796, -7.744], [-6.468, 0.127, -7.621], [-3.292, 5.524, -7.484], [-4.73, 2.713, -7.213], [-3.258, -0.014, -5.53], [-4.842, 2.806, -5.341], [-0.003, 0.026, -5.611], [-1.626, 2.801, -5.657], [-4.897, 4.726, -4.876], [-0.056, 1.871, -4.902], [-1.605, 4.65, -4.947], [-3.165, 1.854, -4.88], [-4.858, 4.675, -2.929], [0.0, 1.87, -2.929], [-1.619, 4.675, -2.929], [-3.239, 1.87, -2.929], [-3.239, 0.0, -2.296], [-4.858, 2.805, -2.296], [0.0, 0.0, -2.296], [-1.619, 2.805, -2.296], [-3.239, 0.0, -0.316], [-4.858, 2.805, -0.316], [0.0, 0.0, -0.316], [-1.619, 2.805, -0.316], [-4.858, 4.675, 0.316], [0.0, 1.87, 0.316], [-1.619, 4.675, 0.316], [-3.239, 1.87, 0.316], [-4.858, 4.675, 2.296], [0.0, 1.87, 2.296], [-1.619, 4.675, 2.296], [-3.239, 1.87, 2.296], [-3.239, 0.0, 2.929], [-4.858, 2.805, 2.929], [0.0, 0.0, 2.929], [-1.619, 2.805, 2.929], [-3.24, -0.021, 4.905], [-4.85, 2.774, 4.922], [-0.006, 0.037, 4.939], [-1.611, 2.902, 4.858], [-4.879, 4.67, 5.546], [-0.048, 1.894, 5.665], [-1.622, 4.71, 5.647], [-3.165, 1.876, 5.512], [-4.351, 1.898, 7.766], [-4.452, -0.658, 7.964], [-6.4, 3.243, 7.807], [-1.792, 1.465, 7.614], [-1.494, 4.743, 7.722], [-1.554, 1.297, 9.645], [-3.727, -0.773, 9.746], [-1.674, -0.704, 9.716], [-0.001, 3.654, 9.834], [-4.956, 4.426, 11.304], [-0.522, 2.132, 11.246], [-2.061, 3.591, 11.417], [-0.158, 0.032, 11.39], [-4.861, 2.346, 11.272], [-1.738, 1.465, 12.836], [-1.563, -0.658, 12.967], [-3.744, 1.897, 12.916], [-3.618, -0.166, 12.516], [-5.917, 3.442, 13.942], [-5.844, 0.655, 14.333], [-3.666, 4.7, 14.996], [-1.666, 2.038, 15.011], [-4.864, 2.159, 16.285], [-0.526, 4.777, 16.185], [-2.618, 3.37, 17.259], [-2.693, 0.631, 17.284], [-0.366, 1.985, 18.309], [-4.985, 4.809, 18.293], [-1.688, 4.828, 19.516], [-3.532, 2.042, 19.607]]}}], "notes_on_the_results": {"notes": ["in cells 1 and 2 one or more of the contact's atoms have at least four O neighbours, as in their oxide, which the mixed layer's thickness can miss; the barrier is that of this reacted interface", "in cells 1 and 2 the two interfaces together hold much more O than the semiconductor's formula gives, as the search could add and remove atoms; a real contact with less O to draw on could have another barrier", "at electron barriers under 0.37 eV the Fermi level is inside r²SCAN's own conduction band, whose electrons may hold the barrier up", "in all of its cells the two crystals have mixed, so the interface isn't abrupt: the barrier there is that of the mixed layer found, and not of the contact's own crystal and face, and the interface energy includes the heat of that reaction, as far as this thin cell and short search let it go", "the search could add or remove atoms at the chemical potentials given, as if from a reservoir, and the interface energy includes what that gained; had the two crystals been their only source, with pure elements left over, the same cells would give −3.06 J/m², or less if those elements reacted in turn"]}, "run_times": ["structure search with the learned potential PET-MAD, 3 runs (75 to 139 atoms): 444 to 542 s each on 16 vCPUs (AMD EPYC).", "r²SCAN relaxation in our DFT code, 2 runs (75 to 91 atoms): 156 to 214 s each on 16 vCPUs (AMD EPYC).", "r²SCAN single point in our DFT code (75 atoms): 617 s on 16 vCPUs (Intel Xeon).", "r²SCAN single point in our DFT code (91 atoms): 144 s on 16 vCPUs (Intel Xeon)."]}